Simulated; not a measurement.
{"formula": "La10Sn3Ge3", "space_group": "P-62m", "property": "orbital make-up of the electronic states", "method": {"name": "r²SCAN, with Löwdin's projections of the states", "program": "our DFT code", "known_error": "In our tests on 61 crystals, our DFT code and VASP agreed within 0.05 eV on a centre and 1 point on a share nine times in ten, but another choice of orbitals often changes a share by 10 to 60% of itself, and typically moves a centre by 0.1 eV, or by 0.3 for an early metal's d and 0.7 for a metal's p."}, "notes": ["Our DFT code projects the states on free atoms' orbitals, made orthogonal by Löwdin's method, and our own script averages over energy, so counts and shares are approximate.", "A shell's centre is the mean energy of the middle 80% of its filled states, over all its element's atoms, and its marks are the means around their 10% and 90% points. Its count includes its share of the bonds, so a formally empty shell has one too.", "Energies are from the Fermi level, and states are counted down to −12 eV, or −17 for La 5d, Sn 5s, Sn 5p, Ge 4s and Ge 4p. A shell may have gaps between its marks, so its centre is a mean and needn't be a level. Weight in a distant band can pull a mark far out, and the centre too.", "Densities of states are of both spins, and are converged to about 5%, except beside narrow peaks and in dips. Those at the Fermi level are averaged over about 0.1 eV, so beside a steep edge they take in its tail.", "The rest of the states lies in shells that aren't named, such as most elements' outer s, or in no orbital, as between the atoms. Most metals' empty p shells aren't projected on, so their neighbours' counts and shares take in part of that weight.", "The d shell of La is wide enough to take in part of the neighbours' states, so its weight in the filled states and at the Fermi level can be too high.", "The f shell of La is empty in the free atom, so its count is mixed in from other states, and its weight in the filled states and at the Fermi level depends much on the projection.", "These states are calculated without spin–orbit coupling, which would split Sn 5p.", "The remaining notes are on the crystal's structure and ground state.", "r²SCAN can give a metal moments that are too large, or that the real one lacks, and can choose the wrong order."], "caution": "The crystal's structure or ground state is in some doubt; see the notes after the results.", "values": {"filled_shells": {"La 5d": {"electrons_per_atom": 2.1, "centre_eV": -1.6, "lower_mark_eV": -5.3, "upper_mark_eV": -0.4}, "La 4f": {"electrons_per_atom": 0.1, "centre_eV": -1.21, "lower_mark_eV": -3.3, "upper_mark_eV": -0.4}, "Sn 5s": {"electrons_per_atom": 1.3, "centre_eV": -7.04, "lower_mark_eV": -7.3, "upper_mark_eV": -6.3}, "Sn 5p": {"electrons_per_atom": 3.0, "centre_eV": -1.7, "lower_mark_eV": -2.7, "upper_mark_eV": -0.8}, "Ge 4s": {"electrons_per_atom": 1.4, "centre_eV": -7.8, "lower_mark_eV": -8.1, "upper_mark_eV": -6.9}, "Ge 4p": {"electrons_per_atom": 3.0, "centre_eV": -1.62, "lower_mark_eV": -2.7, "upper_mark_eV": -0.8}}, "states_at_the_fermi_level_per_eV_per_atom": 0.68, "mean_states_per_eV_per_atom_in_ranges_from_the_fermi_level": {"−1.5 to 0 eV": 0.9, "−0.3 to 0 eV": 0.41, "0 to 0.3 eV": 0.99, "0 to 1.5 eV": 1.2}, "shares_at_the_fermi_level_percent": {"La 5d": 80, "La 4f": 6, "Sn 5p": 4, "Ge 4p": 3, "the rest": 6}, "states_at_the_fermi_level_per_eV_per_atom_of_its_element": {"La 5d": 0.87, "La 4f": 0.066, "Sn 5s": 0.012, "Sn 5p": 0.14, "Ge 4s": 0.011, "Ge 4p": 0.11}}, "structure": {"cell": {"a": 9.38, "c": 6.824}, "sites": [["La", "3f", 0.2641, 0, 0], ["La", "3g", 0.7413, 0, 0.5], ["La", "4h", "1/3", "2/3", 0.2739], ["Sn", "3f", 0.6145, 0, 0], ["Ge", "3g", 0.3785, 0, 0.5]], "relaxed_in": "r²SCAN", "starting_structure": "a calculated one from the Alexandria database"}, "ground_state": {"method": "r²SCAN", "program": "our DFT code", "energy_above_hull_meV_per_atom": 54, "magnetic_order": "ferromagnetic", "kind_of_order_is_decided_in_this_method": false}, "notes_on_the_results": {"notes": ["Within 1.5 eV of the Fermi level the density of states, per eV and atom and averaged over about 0.1 eV, is highest (2.32) at the upper end of that range. Within 1.5 eV of the Fermi level it is lowest (0.24) at −0.30 eV.", "The remaining notes are on the crystal's structure and ground state.", "The magnetic order is undecided, since the lowest states are too close to rank with confidence."]}, "run_times": {"this_property": ["Our DFT code, r²SCAN single point with density of states (16 atoms, 5×5×5 k-mesh, 640-point k-mesh for the density of states, spin-polarised): 2.0 min on 16 vCPUs (AMD EPYC)."]}}